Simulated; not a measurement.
{"material": "HfGe₂ on InP(110)", "family": "semiconductors under one contact", "design": {"semiconductor": "InP", "face": "(110)", "contact": "HfGe2"}, "name": "HfGe₂ on InP(110)", "semiconductor": "InP", "semiconductor_face": "(110)", "contact": "HfGe2", "contact_structure": "C49", "contact_space_group": "Cmcm", "spin": "none, so any magnetic order is left out", "terminating_element": null, "segregated_element": null, "method": "Periodic cells of alternating semiconductor and contact, each with two interfaces and its own orientation of the contact, which takes the strain. The learned potential PET-MAD chose each cell's endings and arrangement. Our DFT code then relaxed all but the semiconductor's middle in r²SCAN (PAW, 480 eV). A barrier joins r²SCAN's Fermi level to the bulk's HSE06 band edges through the electrostatic potential in that middle, with spin–orbit coupling in the valence edge. It and the interface energy are means of the cell's two interfaces. The interface energy is against the bulk semiconductor and the strained contact, whose strain energy is the learned potential's, at the chemical potentials given, and against the pure element for any added atoms. A relaxation has settled once its forces are under 0.12 eV/Å and the next step promises under 0.03 eV, or once they are under 0.35 eV/Å and two steps have gained under 0.03 eV.", "check_against_measurements": {"summary": "The calculated electron barriers were compared with 84 published values, for cleanly laid metals and a few silicides on 16 semiconductors, and their difference between two semiconductors under one contact was 0.42 eV off (root mean square), or 0.38 eV without two partly finished cases. Diamond, SiC, GaN and ZnO were then set aside, as their barriers had been 0.6 to 1.2 eV off in separate checks of changing the contact, and on the other eleven it was 0.30 eV off, against 0.58 eV for predicting none, with barriers that were 0.16 eV too low on average, and nearly 0.4 eV on ZnS, ZnTe and CdTe. The difference between two contacts on one III–V crystal was worse than predicting none, and so was that between two nitrides or other such compounds on Si or Ge. On Ge, counting a later comparison, six of the seven contacts that were calculated under 0.35 eV measure 0.49 to 0.60. The ordered alloys, InAs, GaSb, AlSb, AlP, BP, BAs, BeTe, CdSe, the polar faces of CdS, compound contacts on any of these but Si and Ge, hole barriers, interface energies and the effect of changing the face are unchecked.", "properties": {"electron barrier": {"bar": "missed, with an error in a change of 0.42 eV, against a bar of 0.40 and 1.50 for predicting no change, once two partly finished cases are counted", "least_change_taken_as_resolved": "0.45 eV"}}, "failed": {"a barrier's change between two contacts on one III–V crystal": "an error in a change of 0.22 eV, against a bar of 0.40 and 0.17 for predicting no change", "a barrier's change between two nitrides or other such compounds on Si or Ge": "an error in a change of 0.36 eV, against a bar of 0.40 and 0.26 for predicting no change"}}, "notes": ["with one cell, the barrier is that of the arrangement found, and another search could give a different one", "every interface is clean and at 0 K; the search lets the outer 3 to 4 Å of each crystal mix, which for a reactive metal can take up most or all of the contact, as that may be only 11 Å thick", "the search is short and can miss the lowest arrangement, and the barriers have no image lowering or band bending", "the k-mesh is shifted to leave out the zone's centre, so states at a band's very edge aren't sampled; a negative barrier means that the Fermi level lies in the band, and its size is rough", "VASP supplied the band edges' small steps from the k-mesh to the true extrema, and the spin–orbit shift"], "caution": "Some of these results are doubtful; see the notes after them.", "electron_barrier_eV": 0.11, "hole_barrier_eV": 1.22, "hse06_band_gap_eV": 1.34, "interface_energy_J_per_m2": 0.55, "values_are": "means over the cells", "cells_without_a_result": 0, "barrier_standard_error_eV": 0.14, "barrier_standard_error_is": "from the 0.14 eV by which such a contact's cells usually scatter", "chemical_potentials_against_the_elements_eV": {"In": -0.38, "P": -0.38, "Hf": -0.72, "Ge": -0.36}, "cells": [{"contact_face": "(021)", "contact_strains_percent": [3.9, -0.6], "area_angstrom2": 98.6, "formula": "Ge48Hf31In56P59", "electron_barrier_eV": 0.11, "hole_barrier_eV": 1.22, "interface_energy_J_per_m2": 0.55, "rough_electron_barriers_at_the_semiconductors_upper_and_lower_faces_from_the_field_in_its_middle_eV": [0.05, 0.17], "k_mesh": [4, 4, 1], "largest_force_eV_per_angstrom": 0.072, "relaxation_settled": true, "thickest_mixed_layer_angstrom": 1.1, "contact_atoms": 79, "contact_atoms_over_3.6_angstrom_from_the_semiconductors": 53, "structure_from_the_learned_potential": {"lattice_angstrom": [[8.349, 5.904, 0.0], [-8.349, 5.904, 0.0], [-3.78, 3.074, 44.824]], "species": ["Ge", "Ge", "Ge", "Ge", "Ge", "Ge", "Ge", "Ge", "Ge", "Ge", "Ge", "Ge", "Hf", "Hf", "Hf", "Hf", "Hf", "Hf", "P", "P", "P", "In", "P", "In", "P", "P", "In", "In", "P", "In", "In", "In", "P", "In", "P", "P", "P", "In", "P", "P", "P", "In", "In", "In", "P", "In", "In", "In", "In", "P", "P", "P", "In", "In", "In", "In", "P", "P", "P", "P", "In", "In", "In", "In", "P", "P", "P", "P", "In", "In", "In", "In", "P", "P", "P", "P", "In", "In", "In", "In", "P", "P", "P", "P", "In", "In", "In", "In", "P", "P", "P", "P", "In", "In", "In", "In", "P", "P", "P", "P", "P", "P", "In", "In", "In", "In", "P", "P", "In", "In", "P", "P", "In", "P", "P", "In", "P", "P", "In", "In", "In", "In", "P", "P", "In", "P", "P", "In", "P", "Hf", "P", "In", "In", "P", "Hf", "Hf", "Hf", "Hf", "Hf", "Hf", "Ge", "Ge", "Ge", "Ge", "Ge", "Ge", "Ge", "Ge", "Ge", "Ge", "Ge", "Ge", "Hf", "Hf", "Hf", "Hf", "Hf", "Hf", "Ge", "Ge", "Ge", "Ge", "Ge", "Ge", "Ge", "Ge", "Ge", "Ge", "Ge", "Ge", "Hf", "Hf", "Hf", "Hf", "Hf", "Hf", "Ge", "Ge", "Ge", "Ge", "Ge", "Ge", "Ge", "Ge", "Ge", "Ge", "Ge", "Ge", "Hf", "Hf", "Hf", "Hf", "Hf", "Hf"], "cartesian_positions_angstrom": [[0.929, 5.15, -18.33], [1.007, 8.967, -18.273], [0.899, 1.128, -18.27], [-4.124, 7.102, -18.042], [4.106, 5.052, -17.821], [-4.148, 3.099, -17.689], [-1.648, 7.129, -17.287], [6.505, 5.031, -16.881], [-1.763, 3.142, -16.803], [-6.55, 5.015, -16.683], [1.693, 3.102, -16.638], [1.838, 7.099, -16.082], [-3.808, 5.352, -16.022], [-3.871, 8.902, -16.024], [4.636, 6.878, -15.955], [-0.248, 9.022, -15.861], [-0.294, 5.261, -15.858], [-0.174, 0.952, -15.738], [-5.856, 7.154, -15.183], [-2.073, 7.128, -14.948], [4.16, 4.819, -13.946], [2.103, 8.875, -13.797], [-0.011, 10.7, -13.783], [-2.084, 2.542, -13.69], [-4.069, 4.288, -13.661], [-0.048, 4.26, -13.506], [2.208, 3.107, -13.344], [-2.124, 9.314, -13.217], [2.046, 7.427, -11.611], [-4.116, 5.829, -11.584], [-0.019, 5.913, -11.534], [4.145, 5.971, -11.495], [-2.096, 7.444, -11.474], [0.053, 0.054, -11.424], [-6.155, 7.372, -11.39], [6.279, 7.344, -11.372], [4.162, 4.442, -9.431], [2.114, 8.834, -9.446], [-4.153, 4.427, -9.428], [0.028, 10.303, -9.406], [0.006, 4.458, -9.407], [-2.097, 8.868, -9.345], [-2.07, 2.966, -9.343], [2.088, 2.966, -9.326], [2.097, 7.389, -7.332], [-4.176, 5.889, -7.318], [4.175, 5.908, -7.31], [0.007, 11.795, -7.308], [0.012, 5.911, -7.301], [-2.088, 7.369, -7.296], [6.273, 7.366, -7.289], [-6.259, 7.366, -7.285], [-2.087, 8.855, -5.218], [2.087, 2.952, -5.218], [2.087, 8.855, -5.218], [-2.087, 2.952, -5.218], [-4.174, 4.428, -5.218], [0.0, 10.331, -5.218], [0.0, 4.428, -5.218], [4.174, 4.428, -5.218], [0.0, 0.0, -3.131], [4.174, 5.904, -3.131], [-4.174, 5.904, -3.131], [0.0, 5.904, -3.131], [-2.087, 7.38, -3.131], [-6.262, 7.38, -3.131], [2.087, 7.38, -3.131], [6.262, 7.38, -3.131], [2.087, 2.952, -1.044], [-2.087, 2.952, -1.044], [-2.087, 8.855, -1.044], [2.087, 8.855, -1.044], [0.0, 10.331, -1.044], [4.174, 4.428, -1.044], [-4.174, 4.428, -1.044], [0.0, 4.428, -1.044], [4.174, 5.904, 1.044], [0.0, 5.904, 1.044], [-8.349, 5.904, 1.044], [-4.174, 5.904, 1.044], [-6.262, 7.38, 1.044], [6.262, 7.38, 1.044], [-2.087, 7.38, 1.044], [2.087, 7.38, 1.044], [-2.087, 2.952, 3.131], [2.087, 8.855, 3.131], [2.087, 2.952, 3.131], [-2.087, 8.855, 3.131], [4.174, 4.428, 3.131], [0.0, 4.428, 3.131], [0.0, 10.331, 3.131], [-4.174, 4.428, 3.131], [0.0, 5.904, 5.218], [-4.174, 5.904, 5.218], [4.174, 5.904, 5.218], [0.0, 0.0, 5.218], [6.262, 7.38, 5.218], [2.087, 7.38, 5.218], [-6.262, 7.38, 5.218], [-2.087, 7.38, 5.218], [4.16, 4.388, 7.27], [-4.17, 4.397, 7.275], [2.07, 8.853, 7.288], [-2.054, 2.959, 7.288], [2.042, 2.952, 7.3], [-2.084, 8.847, 7.304], [-0.008, 10.328, 7.337], [-0.003, 4.472, 7.374], [-4.176, 5.928, 9.287], [4.158, 5.924, 9.287], [6.246, 7.374, 9.378], [2.08, 7.396, 9.384], [8.323, 5.902, 9.411], [-6.293, 7.354, 9.404], [-2.079, 7.383, 9.422], [-0.004, 5.896, 9.537], [4.109, 4.45, 11.325], [-4.116, 4.556, 11.411], [1.999, 3.011, 11.415], [2.225, 8.89, 11.431], [-2.076, 2.974, 11.436], [-2.17, 8.915, 11.449], [0.032, 10.354, 11.641], [-0.052, 4.476, 11.707], [-4.123, 6.464, 13.146], [1.97, 7.371, 13.482], [6.025, 7.424, 13.534], [4.138, 5.596, 13.623], [2.154, 2.003, 13.807], [0.099, 9.029, 13.85], [-2.182, 8.057, 14.048], [-0.186, 0.313, 14.15], [-0.37, 4.391, 14.446], [-4.108, 4.31, 14.884], [2.475, 4.028, 15.688], [-5.932, 6.128, 15.772], [2.562, 8.325, 15.808], [-2.458, 2.451, 15.945], [-2.473, 9.956, 15.929], [-2.407, 6.173, 15.958], [0.368, 10.004, 16.383], [0.513, 6.241, 16.38], [0.362, 2.248, 16.481], [3.968, 6.208, 16.748], [-4.367, 8.066, 16.82], [-4.428, 4.305, 17.229], [6.356, 6.201, 17.642], [-1.838, 4.278, 17.804], [-2.018, 8.126, 17.828], [1.264, 4.268, 18.124], [-7.149, 6.225, 18.197], [1.252, 8.152, 18.202], [4.058, 4.224, 18.882], [-4.302, 6.286, 19.004], [4.074, 8.091, 18.965], [-0.652, 10.145, 19.172], [-0.606, 6.212, 19.229], [-0.668, 2.25, 19.226], [2.104, 10.142, 19.882], [2.147, 6.19, 19.84], [2.097, 2.268, 19.846], [-2.829, 4.238, 20.243], [5.57, 6.168, 20.2], [-2.84, 8.193, 20.3], [-0.415, 4.234, 21.156], [7.949, 6.188, 21.149], [-0.414, 8.189, 21.153], [2.952, 4.232, 21.509], [-5.425, 6.205, 21.558], [2.95, 8.18, 21.533], [5.72, 4.248, 22.229], [-2.639, 6.183, 22.238], [-2.622, 2.269, 22.209], [1.022, 10.138, 22.524], [1.038, 6.223, 22.489], [1.03, 2.248, 22.511], [-4.556, 4.22, 23.228], [3.818, 6.224, 23.166], [-4.547, 8.154, 23.199], [-1.166, 4.225, 23.578], [7.154, 6.196, 23.587], [-1.202, 8.177, 23.584], [1.307, 4.245, 24.397], [-7.167, 6.17, 24.552], [1.193, 8.197, 24.505], [4.638, 4.235, 24.851], [-3.731, 6.218, 24.908], [4.649, 8.147, 24.872], [-0.932, 10.148, 25.541], [-0.983, 6.195, 25.497], [-0.921, 2.253, 25.508], [-5.657, 4.227, 25.874], [2.706, 6.29, 25.746], [2.674, 2.193, 25.785]]}, "structure_relaxed_in_r2scan": {"lattice_angstrom": [[8.349, 5.904, 0.0], [-8.349, 5.904, 0.0], [-3.799, 3.059, 44.831]], "species": ["Ge", "Ge", "Ge", "Ge", "Ge", "Ge", "Ge", "Ge", "Ge", "Ge", "Ge", "Ge", "Hf", "Hf", "Hf", "Hf", "Hf", "Hf", "P", "P", "P", "In", "P", "In", "P", "P", "In", "In", "P", "In", "In", "In", "P", "In", "P", "P", "P", "In", "P", "P", "P", "In", "In", "In", "P", "In", "In", "In", "In", "P", "P", "P", "In", "In", "In", "In", "P", "P", "P", "P", "In", "In", "In", "In", "P", "P", "P", "P", "In", "In", "In", "In", "P", "P", "P", "P", "In", "In", "In", "In", "P", "P", "P", "P", "In", "In", "In", "In", "P", "P", "P", "P", "In", "In", "In", "In", "P", "P", "P", "P", "P", "P", "In", "In", "In", "In", "P", "P", "In", "In", "P", "P", "In", "P", "P", "In", "P", "P", "In", "In", "In", "In", "P", "P", "In", "P", "P", "In", "P", "Hf", "P", "In", "In", "P", "Hf", "Hf", "Hf", "Hf", "Hf", "Hf", "Ge", "Ge", "Ge", "Ge", "Ge", "Ge", "Ge", "Ge", "Ge", "Ge", "Ge", "Ge", "Hf", "Hf", "Hf", "Hf", "Hf", "Hf", "Ge", "Ge", "Ge", "Ge", "Ge", "Ge", "Ge", "Ge", "Ge", "Ge", "Ge", "Ge", "Hf", "Hf", "Hf", "Hf", "Hf", "Hf", "Ge", "Ge", "Ge", "Ge", "Ge", "Ge", "Ge", "Ge", "Ge", "Ge", "Ge", "Ge", "Hf", "Hf", "Hf", "Hf", "Hf", "Hf"], "cartesian_positions_angstrom": [[0.923, 5.15, -18.321], [0.963, 9.013, -18.292], [0.908, 1.127, -18.279], [-4.146, 7.109, -18.064], [4.128, 5.079, -17.831], [-4.133, 3.133, -17.742], [-1.702, 7.142, -17.268], [6.486, 5.067, -16.858], [-1.788, 3.141, -16.82], [-6.568, 5.015, -16.681], [1.676, 3.101, -16.643], [1.825, 7.097, -16.136], [-3.82, 5.387, -16.001], [-3.864, 8.889, -16.043], [4.605, 6.914, -15.938], [-0.266, 9.04, -15.866], [-0.318, 5.266, -15.849], [-0.131, 0.961, -15.746], [-5.827, 7.165, -15.171], [-2.068, 7.119, -14.927], [4.155, 4.864, -13.932], [2.112, 8.842, -13.826], [0.017, 10.696, -13.785], [-2.06, 2.494, -13.695], [-4.054, 4.254, -13.661], [-0.033, 4.241, -13.507], [2.24, 3.12, -13.349], [-2.131, 9.343, -13.261], [2.035, 7.424, -11.604], [-4.117, 5.819, -11.597], [-0.027, 5.906, -11.551], [4.138, 5.969, -11.491], [-2.103, 7.455, -11.504], [0.044, 0.039, -11.43], [-6.163, 7.361, -11.4], [6.273, 7.333, -11.347], [4.16, 4.434, -9.423], [2.11, 8.826, -9.453], [-4.158, 4.427, -9.428], [0.022, 10.299, -9.396], [0.005, 4.453, -9.41], [-2.098, 8.853, -9.364], [-2.072, 2.964, -9.346], [2.086, 2.951, -9.34], [2.097, 7.39, -7.322], [-4.177, 5.887, -7.327], [4.176, 5.906, -7.318], [0.003, 11.793, -7.315], [0.014, 5.906, -7.313], [-2.09, 7.37, -7.292], [6.271, 7.37, -7.279], [-6.262, 7.366, -7.277], [-2.087, 8.855, -5.218], [2.087, 2.952, -5.218], [2.087, 8.855, -5.218], [-2.087, 2.952, -5.218], [-4.174, 4.428, -5.218], [0.0, 10.331, -5.218], [0.0, 4.428, -5.218], [4.174, 4.428, -5.218], [0.0, 0.0, -3.131], [4.174, 5.904, -3.131], [-4.174, 5.904, -3.131], [0.0, 5.904, -3.131], [-2.087, 7.38, -3.131], [-6.262, 7.38, -3.131], [2.087, 7.38, -3.131], [6.262, 7.38, -3.131], [2.087, 2.952, -1.044], [-2.087, 2.952, -1.044], [-2.087, 8.855, -1.044], [2.087, 8.855, -1.044], [0.0, 10.331, -1.044], [4.174, 4.428, -1.044], [-4.174, 4.428, -1.044], [0.0, 4.428, -1.044], [4.174, 5.904, 1.044], [0.0, 5.904, 1.044], [-8.349, 5.904, 1.044], [-4.174, 5.904, 1.044], [-6.262, 7.38, 1.044], [6.262, 7.38, 1.044], [-2.087, 7.38, 1.044], [2.087, 7.38, 1.044], [-2.087, 2.952, 3.131], [2.087, 8.855, 3.131], [2.087, 2.952, 3.131], [-2.087, 8.855, 3.131], [4.174, 4.428, 3.131], [0.0, 4.428, 3.131], [0.0, 10.331, 3.131], [-4.174, 4.428, 3.131], [0.0, 5.904, 5.218], [-4.174, 5.904, 5.218], [4.174, 5.904, 5.218], [0.0, 0.0, 5.218], [6.262, 7.38, 5.218], [2.087, 7.38, 5.218], [-6.262, 7.38, 5.218], [-2.087, 7.38, 5.218], [4.164, 4.4, 7.264], [-4.168, 4.402, 7.272], [2.069, 8.858, 7.298], [-2.048, 2.96, 7.298], [2.051, 2.954, 7.307], [-2.082, 8.852, 7.313], [-0.008, 10.342, 7.332], [0.003, 4.479, 7.359], [-4.169, 5.918, 9.307], [4.166, 5.93, 9.295], [6.255, 7.379, 9.376], [2.084, 7.396, 9.381], [8.339, 5.908, 9.434], [-6.275, 7.361, 9.392], [-2.08, 7.384, 9.417], [-0.002, 5.893, 9.54], [4.115, 4.466, 11.325], [-4.111, 4.562, 11.442], [2.01, 3.017, 11.415], [2.242, 8.862, 11.458], [-2.057, 2.986, 11.435], [-2.164, 8.926, 11.444], [0.042, 10.337, 11.622], [-0.044, 4.49, 11.687], [-4.176, 6.461, 13.199], [1.942, 7.328, 13.498], [6.076, 7.414, 13.524], [4.181, 5.598, 13.651], [2.094, 2.076, 13.822], [0.094, 9.034, 13.836], [-2.198, 8.061, 14.002], [-0.176, 0.277, 14.168], [-0.305, 4.41, 14.422], [-4.12, 4.278, 14.89], [2.45, 4.023, 15.693], [-5.922, 6.16, 15.762], [2.576, 8.309, 15.807], [-2.472, 2.451, 15.932], [-2.424, 9.975, 15.897], [-2.395, 6.133, 15.957], [0.386, 9.996, 16.395], [0.511, 6.22, 16.409], [0.366, 2.247, 16.468], [3.994, 6.217, 16.777], [-4.356, 8.087, 16.82], [-4.444, 4.319, 17.223], [6.345, 6.208, 17.684], [-1.873, 4.258, 17.841], [-2.013, 8.127, 17.802], [1.246, 4.245, 18.132], [-7.134, 6.236, 18.184], [1.25, 8.147, 18.193], [4.053, 4.228, 18.875], [-4.293, 6.306, 18.991], [4.053, 8.09, 18.981], [-0.642, 10.143, 19.149], [-0.614, 6.212, 19.225], [-0.658, 2.233, 19.219], [2.113, 10.135, 19.874], [2.138, 6.182, 19.868], [2.104, 2.272, 19.869], [-2.876, 4.245, 20.278], [5.538, 6.164, 20.249], [-2.826, 8.205, 20.29], [-0.435, 4.226, 21.151], [7.944, 6.175, 21.139], [-0.397, 8.198, 21.142], [2.923, 4.229, 21.505], [-5.426, 6.2, 21.549], [2.931, 8.173, 21.546], [5.702, 4.236, 22.242], [-2.636, 6.2, 22.244], [-2.632, 2.262, 22.22], [1.026, 10.146, 22.516], [1.012, 6.212, 22.503], [1.016, 2.234, 22.519], [-4.54, 4.227, 23.241], [3.806, 6.222, 23.175], [-4.555, 8.148, 23.203], [-1.173, 4.23, 23.591], [7.149, 6.175, 23.596], [-1.212, 8.195, 23.592], [1.311, 4.237, 24.398], [-7.152, 6.166, 24.512], [1.192, 8.195, 24.496], [4.603, 4.219, 24.865], [-3.741, 6.202, 24.902], [4.624, 8.16, 24.868], [-0.975, 10.15, 25.572], [-0.995, 6.214, 25.504], [-0.945, 2.232, 25.521], [-5.673, 4.228, 25.878], [2.692, 6.297, 25.766], [2.672, 2.18, 25.803]]}}], "notes_on_the_results": {"notes": ["the chemical potentials given are in the middle of the range that the two crystals allow; the search could add or remove atoms at those, as if from a reservoir, and the interface energy includes what that gained; had the two crystals been their only source, with pure elements left over, the same cells would give about 1.1 J/m², or less if those elements reacted in turn", "at electron barriers under 0.09 eV the Fermi level is inside r²SCAN's own conduction band, whose electrons may hold the barrier up"]}, "run_times": ["structure search with the learned potential PET-MAD, 2 runs (194 to 226 atoms): 1,054 to 1,226 s each on 16 vCPUs (AMD EPYC).", "r²SCAN relaxation in our DFT code (194 atoms): 131 s on 60 vCPUs (AMD EPYC).", "r²SCAN single point in our DFT code (194 atoms): 927 s on 60 vCPUs (AMD EPYC)."]}